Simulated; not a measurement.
{"formula": "LiI", "space_group": "P6_3/mmc", "property": "electric field gradients and quadrupole couplings", "method": {"name": "r²SCAN+rVV10", "program": "dft", "known_error": "In our tests on 74 crystals, 83 quadrupole couplings of various elements lay typically 10% from the measured ones, and within 25% four times in five, though small ones can be far off."}, "notes": ["The gradients are for atoms at rest. Vzz is the tensor's principal value of largest size. A coupling is the size of eQVzz/h, for the isotope's tabulated quadrupole moment Q (Stone, IAEA, INDC(NDS)-0833, 2021).", "Spin–orbit coupling is left out, which can move the gradients at and beside I. In our tests it moved some heavy elements' by next to nothing, and Bi's in Bi₂Se₃ by over half.", "The remaining notes are on the crystal's structure and ground state.", "The gap of a halide in r²SCAN+rVV10 is typically 25 to 35% too narrow, by our tests.", "With spin–orbit coupling a gap in r²SCAN+rVV10 is usually too narrow, so it needn't be nearer the real one than the gap without."], "structure": {"cell": {"a": 4.195, "c": 6.93}, "sites": [["Li", "2a", 0, 0, 0], ["I", "2c", "1/3", "2/3", 0.25]], "relaxed_in": "r²SCAN+rVV10", "starting_structure": "a calculated one from the Materials Project"}, "values": {"sites": {"Li": {"Vzz_1e21_V_per_m2": 0.0}, "I": {"Vzz_1e21_V_per_m2": 0.29, "asymmetry": 0.0, "Vzz_axis": "along c", "isotope": "127I", "quadrupole_coupling_size_MHz": 4.75, "highest_NQR_line_MHz": 1.43}}}, "ground_state": {"method": "r²SCAN+rVV10", "program": "dft", "energy_above_hull_meV_per_atom": 0, "magnetic_order": "none"}, "notes_on_the_results": {"notes": ["By Löwdin's projections, I's p orbital along the axis of Vzz holds 1.89 electrons, and the two across it 1.89 each on average. These counts move charge from anions to cations, so they compare only between sites with like neighbours, and to about 0.03 electron. In our tests an imbalance of under 0.2 electron followed the gradient poorly.", "At Li, Vzz is under 0.005 in size, and is counted as zero."]}, "run_times": {"this_property": ["r²SCAN+rVV10 single point with electric field gradients (4 atoms, 486 k-points): 7 s on 4 vCPUs (AMD EPYC).", "r²SCAN+rVV10 single point (4 atoms, 486 k-points): 7 s on 4 vCPUs (AMD EPYC).", "Together these used 56 vCPU-seconds."]}}